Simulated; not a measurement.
{"film": "Ni2Si", "face": "δ-Ni₂Si(100)", "precursor": "Ni(iPr-dad)2", "co_reactants": ["Si2Cl6", "H2"], "abbreviations": {"iPr-dad": "1,4-diisopropyl-1,4-diazabutadiene, C8H16N2"}, "about": "A calculated cycle of thermal atomic layer deposition (ALD), in growth on one face of the film itself, so it says nothing of nucleation on another material. Its values are calculated, and use a measurement only where they say so. The precursor and the process may never have been tried, and volatility wasn't calculated. * marks an adsorbed species, (g) a gas and (s) a solid. Formulas show which atoms are joined, and no multiple bonds.", "caveat": "In rev-vdW-DF2's tests of this slab with Cl, CO and an adatom, a finer k-mesh than the energies' moved an energy of adsorption by up to 0.007 eV (0.5%), a wider cell (where the site was the same) by 0.009 eV (0.7%), and more held layers by 0.07 eV (5.0%), where the percentages are of those energies' mean size. The film is taken to be this form of the crystal, though it may grow in another, or be amorphous.", "series": ["Thermal ALD on δ-Ni₂Si(100) with Si2Cl6 and then H2, in which the metal's precursor changes", "Thermal ALD on δ-Ni₂Si(100) from Ni(iPr-dad)2, in which the co-reactant changes", "Thermal ALD from Ni(iPr-dad)2 and Si2Cl6 and then H2, in which the film or its face changes"], "conditions": "Ni(iPr-dad)2 at 10 Pa for 2 s, then Si2Cl6 at 100 Pa for 10 s, then H2 at 100 Pa for 10 s, each followed by 5 s in vacuum.", "method": {"slab": "The slab was cut from the crystal at rev-vdW-DF2's lattice (a = 5.016, b = 3.715, c = 7.040 Å), and is 6.9 Å thick, with its lowest 44% of atoms held and Ni outermost. In rev-vdW-DF2 it had the lowest surface energy, by only 1 to 3%, of 57 endings of 9 low-index faces that aren't polar, each in its smallest cell, at chemical potentials midway between those of the film's equilibria with its two neighbouring solids.", "dft": "Plane-wave PAW DFT in our DFT code. Each adsorbed fragment and each step was calculated alone on a slab about 11 to 14 Å wide. Learned potentials proposed poses and paths, and rev-vdW-DF2 gave the structures and the adsorbates' harmonic vibrations. r²SCAN+rVV10, optB88-vdW and RPBE are single points on those. optB88-vdW is close kin to rev-vdW-DF2, so their agreement shows little. RPBE has no dispersion, and can leave a molecule unbound on those structures, which acts as a false barrier to its landing, so its kinetics means little for bulky precursors.", "network": "The steps were listed by rule: the loss of each ligand, the scissions of small fragments, chosen transfers of H and of ligands, and the ways to volatile products. A step outside that list may be faster. A metal complex or silane that any of our cycles doses is taken only in the pose in which it lands, even where a step makes it on the face. Some have a form that is lower by 0.2 to about 2 eV, so such a step can be far too slow. A larger ligand breaks down only by the one or two routes that a rough search with the learned potential PET-MAD found easiest, and takes H in one order. That choice matters: for one Ru precursor, adding other cycles' carbon fragments cut the growth 7 to 600 times, and the precursor's own deposition thousands of times.", "rates": "Harmonic transition-state theory, on the adsorbates' own modes less a saddle's lowest, with those under 50 cm⁻¹ raised to that, and ideal gases with their full entropy. There's no tunnelling, and equivalent paths count once. Diffusion and a molecule's landing in its adsorbed state are assumed to have no barrier. An atom joins or leaves a solid, with no barrier, as a bare adatom. On a flat face a lone one usually lies well above the solid, so the last ligand may leave more easily at a real step or island. A metal atom can also do so with one of the face's O, as at a kink, and in a further run with one halogen. Either can give etching, which may or may not be real. Where DFT's layers of a compound film's own elements, or of Al or Zn, gather into islands, atoms also pass straight between those and the solids, which can speed etching as well as growth, though a step's values are a lone adatom's. Other atoms first have to leave theirs.", "simulation": "Our own mean-field rate equations, with 15 sites a nm² and nothing fitted to measurements, ran from the clean face for up to 100 cycles. Residues can go on building up for thousands, so even a growth that isn't marked as still changing may later fall, or stop. By-products never return, one with a metal, Si or B but no C or H leaves no faster than its vapour pressure in that functional allows (where it isn't also a reactant, and the calculated solids and 100 Pa of O2 can make it up; RPBE's is often many powers of ten above the others', and can give false etching), and the face keeps its structure. In a cycle, residues stay on top and block the face, and a solid that their chemical potentials favour is only noted. The precursor was also run by itself, on the steps that all its cycles on this face share, and once more with its metal's carbides, nitrides, oxides and phosphides free to grow and one atomic layer of the film within reach. Any carbon of its own can also become graphite, with no barrier, in a third such run, and in no other. In those three its own O, and its N except on a nitride, are crowded as its other fragments are. No other solid has a surface of its own, so the model can miss the growth of an oxide that ends a real window. The cycles ended sooner only where they repeated exactly, or were very slow to integrate. Any others are marked as still changing if their deposit varied by over 5% plus 0.005 atoms a nm² in the last 30, unless they swing. A swing's mean can depend on the time steps. The metal and each calculated compound of the film's two elements can grow, with no barrier to nucleation or to mixing, though a bare metal atom reaches a compound only through its pure solid, and one atomic layer of the earlier film can react in each cycle, or in the whole of a reactant's run by itself. Many windows rest on that depth. Si or B that nothing takes up stays adsorbed, so its dose limits itself by assumption. Bare foreign adatoms that are under 1e-20 a site name no solid, unless the face also holds islands of them, or bare carbon chains.", "crowding": "A fragment's binding weakens as in DFT's layers of it, or of one with the same two or more atoms other than H, and steeply beyond the densest, which a small cell can make too sharp for a large ligand. Any other, and NH3, is raised by the layer's spreading pressure times its van der Waals footprint, and if it's volatile by at most its binding. Any attraction in DFT's layers is left out, unless single atoms gather into islands. A gas with a calculated vapour pressure counts as volatile above 1e-4 Pa, a sharp switch that can itself start or stop the growth. Only this cycle's own layers lend their curves, so another cycle on this face may crowd the same fragment differently. A molecule that may lie on top of the layer takes almost no room, so one that evaporates slowly can pile up past a layer. A metal complex's saddle is raised as its reactants are, and any other by the mean of its two sides. There are no hydrogen bonds between unlike species, so NH3 and H2O are hindered too much. In 5678 of our rev-vdW-DF2 calculations of a fragment or a saddle in a layer of another, made after this rule was chosen, the mean rise was 0.52 eV, and 0.80 eV by this rule, whose mean error was 0.50 eV (77% of the rises' mean size). 40% of those layers were of O, CO, Cl or F, and 75% on pure metals. A full layer can jam, since a step's products need their whole size in it, which can give a false lack of growth. Growth can be very sensitive to those sizes: making one residue 7% smaller cut one cycle's a hundredfold, and giving fragments that differ only in H their own sizes, in place of one, moved some onsets by over 200 K, in several functionals alike. The model also assumes that H crowds only H, that bare metal atoms crowd only each other, that a co-reactant's own O, N, halogen, Si, B, Al or Zn species crowd only each other (but for O beside a halide or oxide precursor), and that all the rest crowd each other. In DFT's layers those groups do crowd each other. The assumption stands in for a real layer's defects and for reactions on top of it, so the groups' amounts can add up to more than a real face holds. One further run has a single group. Where a layer was calculated in two cells, and its lone fragment binds more strongly in the wider one than in the narrower, that gain is left out, as is any smaller repulsion."}, "checks_against_measurements": ["This model missed our pass mark against published processes (70% of each outcome right, and temperatures within 50 K, better than guessing their median and 75% in order). So did an earlier version, whose cases guided its changes. It ran at its own doses, on flat faces, and is fitted to no case, but wasn't built blind to any. Growth counted, self-limited or not, at any temperature that the paper tried, unless one foreign solid stayed favoured. The figures are rev-vdW-DF2's. Its new cases are too few for a pass. Of 6 processes that grew the metal, it grew it in 3, but all of those are just old cases with one more dose. In 6 that grew an oxide or a nitride, it grew no metal, but nothing else either. For 7 precursors, its temperatures of decomposition were a mean 219 K from the published ones (42% of the absolute temperature; +162 K with its sign), or 120 K (23%; +40 K) if their carbon can become graphite, against 85 K for guessing their median. Many of the published ones are only upper bounds, and one is disputed. On the old cases, which are no test of the changes, it grew the metal in 19 of the 24 that did (RPBE in 4, and rev-vdW-DF2 in 2 if every adsorbate crowds every other), and wrongly in 3 of the 11 that didn't. It was off by 78 K (16%; +58 K) in 18 lowest reported temperatures of growth, against 47 K for guessing, and by 267 K (50%; +255 K) in 8 of decomposition, or 126 K (24%; +37 K) with graphite, against 86 K. Temperatures outside 50 to 650 °C count as those ends, and without graphite 9 of the 15 precursors didn't decompose below 650 °C. Most of the processes that grew the metal burn the ligands of Ru, Rh or Ir, and none confirms the model's growth from a chloride, or of a silicide or an aluminide.", "Against the tabulated enthalpies of 26 whole reactions of 12 precursors (halides, carbonyls and RuO₄), for each molecule of precursor, the mean absolute error was 1.57 eV (47% of the mean size) in rev-vdW-DF2, 1.59 (47%) in r²SCAN+rVV10, 1.94 (57%) in optB88-vdW and 1.76 (52%) in RPBE. Every one was too far uphill in every method, so the methods' spread doesn't show this error. VASP repeated three of them in all but RPBE, and was a further 0.05 to 0.36 eV uphill (2% to 13% of the error). In rev-vdW-DF2, 93 differences between them of over 0.3 eV (5.1 on average) were 15% off, and 95% had the right sign. So rev-vdW-DF2 missed our pass mark (0.5 eV and 15%). For 3 that burn two precursors' ligands, the mean absolute error was 5.53 eV (8.9% of the mean size) in rev-vdW-DF2, 4.46 (7.1%) in r²SCAN+rVV10, 5.67 (9.1%) in optB88-vdW and 4.88 (7.8%) in RPBE. So rev-vdW-DF2 missed our pass mark (the same).", "Against 15 barriers of small molecules on Ru, Rh, Ir and NiAl, derived from measurements (three are those of functionals that match molecular beams, one of them RPBE), the mean absolute error was 0.41 eV (46% of the mean size) in rev-vdW-DF2, 0.50 (55%) in r²SCAN+rVV10, 0.35 (39%) in optB88-vdW and 0.16 (18%) in RPBE. On average rev-vdW-DF2 put the 7 from the gas 0.56 eV (77%) too low, the 5 splittings on the surface 0.29 eV (31%) too low and the 3 recombinations 0.28 eV (22%) too high. In rev-vdW-DF2, 29 differences between them of over 0.2 eV (0.87 on average) were 58% off, and 86% had the right sign. So rev-vdW-DF2 missed our pass mark (0.2 eV and 25%, with differences under 50% off and 85% right in sign). RPBE met it. Trends between faces are barely tested. No measured case had a halogen, a precursor or a large ligand, or was on Mo or a silicide.", "Against 9 binding energies of H, O and small molecules on Ru, Rh and Ir, derived from measurements, the mean absolute error was 0.33 eV (29% of the mean size) in rev-vdW-DF2, 0.49 (43%) in r²SCAN+rVV10, 0.33 (29%) in optB88-vdW and 0.29 (25%) in RPBE. In rev-vdW-DF2, all of them were too strong. RPBE's error is mostly that of NH₃ and two alkanes, which it binds too weakly or not at all. In rev-vdW-DF2, 7 differences between them of over 0.2 eV (0.61 on average) were 25% off, and 100% had the right sign. So rev-vdW-DF2 missed our pass mark (0.2 eV and 25%, with differences under 50% off and 85% right in sign). Trends between faces are barely tested. No measured case had a halogen, a precursor or a large ligand, or was on Mo or a compound."], "this_network": {"fragments": 88, "steps": {"with a saddle": 121, "with an estimated top": 1, "dropped, since a fragment of theirs falls apart by itself": 1, "left out for want of a value": 1}, "layers": 18, "left_out": ["Ni(CH3CH(CH2)NCHCHNCH(CH3)CH3)* → Ni* + CH3CH(CH2)NCHCHNCH(CH3)CH3*"]}, "how_steps_are_given": "Each functional's list is the reaction energy and the barrier (electronic, in eV), and log10 of the rate constant per second at 200, 300 and 400 °C. All are for the bare face, and count from reactants that lie apart, so crowding changes them. A rate is the constant times each reactant's coverage, and a landing's is for one site at its dose's pressure. The bonds and the prefactor are rev-vdW-DF2's, and the prefactor goes with the electronic barrier at 300 °C. The lists of fastest steps rank only scissions, chosen transfers and desorption, and not additions or most other reverse steps, which may be faster.", "cycle": {"simulation": "rev-vdW-DF2's at 350 °C", "outcome": "self-limited growth", "its last cycle's balance for each Ni atom, to two figures, without traces but with side reactions, which an endless supply of gas can make huge": "Ni(iPr-dad)2(g) + 0.75 Si2Cl6(g) → 0.48 Ni2Si(s) + 0.51 iPr-dad(g) + 0.41 SiCl4(g) + 0.98 CH3CHCH2(g) + 0.95 CH2CCH2(g) + 0.58 SiCl2(g) + 1.4 C2H4(g) + 0.12 C2H2(g) + 3 HCN(g) + 1.7 H2(g) + 1.7 HCl(g)", "route": "One closed route along that cycle's net flows, for one unit of Ni2Si. Others run beside it, so its net reaction needn't be the balance. On balance this route takes up no H2.", "net": {"reaction": "2 Ni(iPr-dad)2(g) + 1/2 Si2Cl6(g) → Ni2Si(s) + 2 iPr-dad(g) + 2 CH3CHCH2(g) + 2 CH2CCH2(g) + 4 HCN(g) + 5/2 H2(g) + 3 HCl(g)", "electronic energy, and free energy at 200, 300 and 400 °C with each gas at 1 bar, in eV": {"rev-vdW-DF2": [13.55, 1.7, -0.42, -2.54], "r²SCAN+rVV10": [14.79, 2.95, 0.82, -1.3], "optB88-vdW": [13.7, 1.85, -0.27, -2.39], "RPBE": [9.21, -2.63, -4.76, -6.88]}, "agreement": "The functionals disagree on the sign at 300 °C, where they differ by up to 5.58 eV, or 356% of its mean size.", "by_other_methods": {"about": "Enthalpy at 298 K, partly from measurement. The gases and the solid's free atoms are in each method, in Gaussians, with rev-vdW-DF2's vibrations. The atoms condense by their elements' measured enthalpies of sublimation (CRC Handbook, 2000), and a compound forms from its elements in rev-vdW-DF2. It has no spin–orbit coupling, whose lowering of a heavy atom would put deposition further downhill. No rate or simulation uses it. Against the tabulated enthalpies of 12 reductions of gaseous halides and oxides by H₂, the mean absolute error was 0.46 eV (20% of the mean size) in ωB97M-V, 0.55 (23%) in ωB97M(2) and 0.35 (15%) in CCSD(T). So ωB97M-V missed our pass mark (0.5 eV and 15%). On the 26 reactions by which the slabs' methods were checked, the mean absolute error was 0.72 eV (21% of the mean size) in ωB97M-V, 0.85 (25%) in ωB97M(2) and 0.32 (9.4%) in CCSD(T). On the 3 that burn ligands, the mean absolute error was 1.68 eV (2.7% of the mean size) in ωB97M-V, 1.68 (2.7%) in ωB97M(2) and 0.32 (2.1%) in CCSD(T) (on the 1 that gave a value). No scored case had Rh or Ir. The double hybrid ωB97M(2) can break down on Ni and Co complexes: it gives 4.0 eV for Ni(CO)4 → Ni + 4 CO, over twice CCSD(T)'s 1.9. No scored case had Co.", "enthalpy_at_25_°C_eV": {"ωB97M-V": 10.47, "ωB97M(2)": 11.18}}}, "doses": [{"dose": "Ni(iPr-dad)2", "sum": "2 Ni(iPr-dad)2(g) + Si* → Ni2Si(s) + 2 iPr-dad(g) + 2 CH3CHCH2(g) + 2 CH2CCH2(g) + 4 HCN(g) + 4 H2(g)", "steps": [{"step": "Ni(iPr-dad)2(g) → Ni(iPr-dad)2*", "times": "2", "rev-vdW-DF2": [-2.17, 0.0, 3.6, 3.6, 3.6], "r²SCAN+rVV10": [-2.9, 0.0, 3.6, 3.6, 3.6], "optB88-vdW": [-2.31, 0.0, 3.6, 3.6, 3.6], "RPBE": [0.31, 0.31, -6.8, -6.2, -5.7]}, {"step": "Ni(iPr-dad)2* → Ni(CH3CH(CH2)NCHCHNCH(CH3)CH3)(iPr-dad)* + H*", "times": "2", "rev-vdW-DF2": [-0.94, 0.95, 3.3, 4.9, 6.1], "r²SCAN+rVV10": [-0.75, 1.05, 2.3, 4.1, 5.4], "optB88-vdW": [-0.8, 1.01, 2.7, 4.4, 5.7], "RPBE": [-0.04, 0.89, 4.0, 5.5, 6.6], "bonds_at_the_saddle": "C–H 1.73 Å", "log10_prefactor": 13.3}, {"step": "Ni(CH3CH(CH2)NCHCHNCH(CH3)CH3)(iPr-dad)* → Ni(iPr-dad)* + CH3CH(CH2)NCHCHNCH(CH3)CH3*", "times": "2", "rev-vdW-DF2": [-0.7, 0.34, 10.0, 10.7, 11.2], "r²SCAN+rVV10": [-0.8, 0.44, 9.0, 9.8, 10.4], "optB88-vdW": [-0.5, 0.32, 10.3, 10.9, 11.4], "RPBE": [-0.93, 0.1, 12.6, 12.8, 13.0], "bonds_at_the_saddle": "Ni–N 3.01 Å", "log10_prefactor": 13.7}, {"step": "Ni(iPr-dad)* → Ni* + iPr-dad*", "times": "2", "rev-vdW-DF2": [0.12, 0.51, 7.6, 8.6, 9.3], "r²SCAN+rVV10": [0.15, 0.66, 6.0, 7.3, 8.2], "optB88-vdW": [0.07, 0.36, 9.1, 9.8, 10.3], "RPBE": [0.19, 0.19, 10.8, 11.2, 11.5], "bonds_at_the_saddle": "Ni–C 2.92 Å", "log10_prefactor": 13.0}, {"step": "CH3CH(CH2)NCHCHNCH(CH3)CH3* → CH3CH(CH3)NCHCHNC(CH2)CH3* + H*", "times": "2", "rev-vdW-DF2": [-0.37, 0.68, 6.7, 7.7, 8.4], "r²SCAN+rVV10": [-0.46, 0.56, 7.9, 8.7, 9.3], "optB88-vdW": [-0.23, 0.88, 4.6, 6.0, 6.9], "RPBE": [0.0, 1.08, 2.4, 4.1, 5.4], "bonds_at_the_saddle": "C–H 1.59 Å", "log10_prefactor": 13.7}, {"step": "iPr-dad* → iPr-dad(g)", "times": "2", "rev-vdW-DF2": [2.68, 2.68, -7.9, -3.1, 0.3], "r²SCAN+rVV10": [3.12, 3.12, -12.6, -7.0, -3.0], "optB88-vdW": [2.63, 2.63, -7.4, -2.7, 0.6], "RPBE": [0.35, 0.35, 13.0, 13.1, 13.1], "log10_prefactor": 20.4}, {"step": "CH3CH(CH3)NCHCHNC(CH2)CH3* → CH3CH(CH3)NCHCNC(CH2)CH3* + H*", "times": "2", "rev-vdW-DF2": [0.28, 0.87, 6.7, 8.1, 9.1], "r²SCAN+rVV10": [0.37, 0.99, 5.3, 7.0, 8.2], "optB88-vdW": [0.2, 0.81, 7.2, 8.6, 9.5], "RPBE": [-0.32, 0.27, 13.0, 13.1, 13.1], "bonds_at_the_saddle": "C–H 1.50 Å", "log10_prefactor": 15.7}, {"step": "CH3CH(CH3)NCHCNC(CH2)CH3* → CH3CH(CH2)NCHCNC(CH2)CH3* + H*", "times": "2", "rev-vdW-DF2": [0.44, 0.84, 4.1, 5.4, 6.4], "r²SCAN+rVV10": [0.38, 0.79, 4.7, 5.9, 6.7], "optB88-vdW": [0.63, 1.06, 1.7, 3.4, 4.7], "RPBE": [1.05, 1.42, -2.1, 0.3, 2.0], "bonds_at_the_saddle": "C–H 1.64 Å", "log10_prefactor": 12.8}, {"step": "CH3CH(CH2)NCHCNC(CH2)CH3* → CH3C(CH2)NCCHN* + CH3CHCH2*", "times": "2", "rev-vdW-DF2": [-0.38, 1.19, 2.1, 4.3, 5.8], "r²SCAN+rVV10": [-0.41, 1.2, 2.1, 4.2, 5.8], "optB88-vdW": [-0.46, 1.1, 3.1, 5.1, 6.5], "RPBE": [-0.77, 1.05, 3.6, 5.5, 6.9], "bonds_at_the_saddle": "N–C 2.20 Å", "log10_prefactor": 14.8}, {"step": "CH3C(CH2)NCCHN* → CH2C(CH2)NCCHN* + H*", "times": "2", "rev-vdW-DF2": [0.24, 0.72, 6.0, 7.2, 8.0], "r²SCAN+rVV10": [0.22, 0.69, 6.4, 7.5, 8.2], "optB88-vdW": [0.3, 0.81, 5.1, 6.4, 7.3], "RPBE": [0.36, 0.86, 4.6, 6.0, 6.9], "bonds_at_the_saddle": "C–H 1.61 Å", "log10_prefactor": 13.5}, {"step": "CH2C(CH2)NCCHN* → CH2C(CH2)NC* + HCN*", "times": "2", "rev-vdW-DF2": [0.23, 1.15, 2.3, 4.4, 5.8], "r²SCAN+rVV10": [0.15, 1.18, 2.0, 4.1, 5.6], "optB88-vdW": [0.29, 1.23, 1.5, 3.7, 5.3], "RPBE": [0.19, 1.16, 2.2, 4.3, 5.8], "bonds_at_the_saddle": "C–C 1.93 Å", "log10_prefactor": 14.5}, {"step": "CH2C(CH2)NC* → CH2CCH2* + CN*", "times": "2", "rev-vdW-DF2": [0.07, 1.39, -0.2, 2.3, 4.0], "r²SCAN+rVV10": [-0.02, 1.46, -1.0, 1.6, 3.5], "optB88-vdW": [0.11, 1.32, 0.5, 2.9, 4.5], "RPBE": [0.05, 1.3, 0.7, 3.1, 4.7], "bonds_at_the_saddle": "N–C 2.20 Å", "log10_prefactor": 14.5}, {"step": "CH3CHCH2* → CH3CHCH2(g)", "times": "2", "rev-vdW-DF2": [1.38, 1.38, 3.0, 5.4, 7.0], "r²SCAN+rVV10": [1.55, 1.55, 1.2, 3.9, 5.8], "optB88-vdW": [1.37, 1.37, 3.1, 5.5, 7.1], "RPBE": [0.62, 0.62, 11.1, 12.1, 12.7], "log10_prefactor": 17.5}, {"step": "CH2CCH2* → CH2CCH2(g)", "times": "2", "rev-vdW-DF2": [1.75, 1.75, -0.7, 2.4, 4.6], "r²SCAN+rVV10": [1.97, 1.97, -3.0, 0.5, 2.9], "optB88-vdW": [1.63, 1.63, 0.6, 3.5, 5.5], "RPBE": [0.88, 0.88, 8.6, 10.1, 11.1], "log10_prefactor": 17.8}, {"step": "CN* + H* → HCN*", "times": "2", "rev-vdW-DF2": [0.21, 0.71, 5.7, 7.1, 8.0], "r²SCAN+rVV10": [0.29, 0.7, 5.9, 7.2, 8.1], "optB88-vdW": [0.2, 0.74, 5.4, 6.8, 7.8], "RPBE": [0.25, 0.76, 5.3, 6.7, 7.7], "bonds_at_the_saddle": "C–H 1.58 Å", "log10_prefactor": 13.3}, {"step": "HCN* → HCN(g)", "times": "4", "rev-vdW-DF2": [1.32, 1.32, 2.8, 5.1, 6.8], "r²SCAN+rVV10": [1.52, 1.52, 0.7, 3.4, 5.3], "optB88-vdW": [1.23, 1.23, 3.7, 5.9, 7.4], "RPBE": [0.69, 0.69, 9.5, 10.6, 11.5], "log10_prefactor": 16.7}, {"step": "2 H* → H2*", "times": "4", "rev-vdW-DF2": [-0.04, 0.4, 9.3, 10.1, 10.7], "r²SCAN+rVV10": [-0.05, 0.37, 9.7, 10.4, 10.9], "optB88-vdW": [-0.09, 0.4, 9.4, 10.2, 10.7], "RPBE": [-0.01, 0.47, 8.7, 9.6, 10.2], "bonds_at_the_saddle": "H–H 1.59 Å", "log10_prefactor": 13.7}, {"step": "H2* → H2(g)", "times": "4", "rev-vdW-DF2": [0.58, 0.58, 9.0, 9.9, 10.6], "r²SCAN+rVV10": [0.73, 0.73, 7.4, 8.6, 9.5], "optB88-vdW": [0.52, 0.52, 9.7, 10.5, 11.1], "RPBE": [0.37, 0.37, 11.2, 11.7, 12.1], "log10_prefactor": 15.0}, {"step": "Ni* → Ni(s)", "times": "2", "reaction_energy_eV": {"rev-vdW-DF2": -0.06, "r²SCAN+rVV10": -0.2, "optB88-vdW": -0.02, "RPBE": 0.08}}, {"step": "Ni(s) + Si* → NiSi(s)", "times": "2", "reaction_energy_eV": {"rev-vdW-DF2": -0.54, "r²SCAN+rVV10": -0.59, "optB88-vdW": -0.5, "RPBE": -0.42}}, {"step": "2 NiSi(s) → Ni2Si(s) + Si*", "reaction_energy_eV": {"rev-vdW-DF2": -0.07, "r²SCAN+rVV10": -0.05, "optB88-vdW": -0.05, "RPBE": -0.2}}]}, {"dose": "Si2Cl6", "sum": "1/2 Si2Cl6(g) → SiCl* + 2 Cl*", "steps": [{"step": "Si2Cl6(g) → Si2Cl6*", "times": "1/2", "rev-vdW-DF2": [-1.1, 0.0, 4.7, 4.7, 4.6], "r²SCAN+rVV10": [-1.34, 0.0, 4.7, 4.7, 4.6], "optB88-vdW": [-1.19, 0.0, 4.7, 4.7, 4.6], "RPBE": [0.27, 0.27, -3.3, -2.6, -2.0]}, {"step": "Si2Cl6* → 2 SiCl3*", "times": "1/2", "note": "Its top isn't a converged saddle, but is held where a learned potential's was.", "rev-vdW-DF2": [-2.08, 0.31, 9.7, 10.3, 10.7], "r²SCAN+rVV10": [-2.19, 0.42, 8.5, 9.3, 9.8], "optB88-vdW": [-1.97, 0.37, 9.1, 9.8, 10.2], "RPBE": [-1.87, 0.57, 7.0, 8.0, 8.7], "log10_prefactor": 13.0}, {"step": "SiCl3* → SiCl2* + Cl*", "rev-vdW-DF2": [-0.22, 0.22, 10.3, 10.7, 10.9], "r²SCAN+rVV10": [-0.31, 0.11, 11.4, 11.6, 11.7], "optB88-vdW": [-0.08, 0.37, 8.7, 9.3, 9.8], "RPBE": [-0.03, 0.39, 8.4, 9.1, 9.6], "bonds_at_the_saddle": "Si–Cl 2.92 Å", "log10_prefactor": 12.6}, {"step": "SiCl2* → SiCl* + Cl*", "rev-vdW-DF2": [-0.13, 0.1, 11.6, 11.8, 11.9], "r²SCAN+rVV10": [-0.01, 0.17, 10.9, 11.2, 11.4], "optB88-vdW": [-0.16, 0.09, 11.8, 11.9, 12.0], "RPBE": [-0.35, 0.09, 11.7, 11.9, 12.0], "bonds_at_the_saddle": "Si–Cl 2.75 Å", "log10_prefactor": 12.7}]}, {"dose": "H2", "sum": "3/2 H2(g) + SiCl* + 2 Cl* → 3 HCl(g) + Si*", "steps": [{"step": "H2(g) → H2*", "times": "3/2", "rev-vdW-DF2": [-0.58, 0.0, 5.8, 5.7, 5.7], "r²SCAN+rVV10": [-0.73, 0.0, 5.8, 5.7, 5.7], "optB88-vdW": [-0.52, 0.0, 5.8, 5.7, 5.7], "RPBE": [-0.37, 0.0, 5.8, 5.7, 5.7]}, {"step": "SiCl* → Cl* + Si*", "rev-vdW-DF2": [-0.21, 0.32, 8.9, 9.5, 9.9], "r²SCAN+rVV10": [-0.26, 0.32, 9.0, 9.6, 10.0], "optB88-vdW": [-0.17, 0.35, 8.6, 9.2, 9.7], "RPBE": [0.03, 0.52, 6.8, 7.8, 8.4], "bonds_at_the_saddle": "Si–Cl 2.28 Å", "log10_prefactor": 12.3}, {"step": "H2* → 2 H*", "times": "3/2", "rev-vdW-DF2": [0.04, 0.44, 9.3, 10.0, 10.5], "r²SCAN+rVV10": [0.05, 0.41, 9.6, 10.2, 10.7], "optB88-vdW": [0.09, 0.48, 8.9, 9.6, 10.2], "RPBE": [0.01, 0.48, 8.9, 9.7, 10.2], "bonds_at_the_saddle": "H–H 1.59 Å", "log10_prefactor": 13.9}, {"step": "Cl* + H* → HCl*", "times": "3", "rev-vdW-DF2": [1.07, 1.12, 2.1, 4.2, 5.7], "r²SCAN+rVV10": [1.16, 1.21, 1.1, 3.4, 5.0], "optB88-vdW": [1.04, 1.11, 2.3, 4.4, 5.9], "RPBE": [0.94, 1.0, 3.4, 5.3, 6.7], "bonds_at_the_saddle": "Cl–H 1.34 Å", "log10_prefactor": 14.1}, {"step": "HCl* → HCl(g)", "times": "3", "rev-vdW-DF2": [0.49, 0.49, 9.5, 10.2, 10.7], "r²SCAN+rVV10": [0.6, 0.6, 8.3, 9.2, 9.9], "optB88-vdW": [0.49, 0.49, 9.5, 10.2, 10.7], "RPBE": [0.12, 0.12, 13.0, 13.1, 13.1], "log10_prefactor": 14.5}]}]}, "competing_reactions": {"fastest_steps_of_each_reactant_and_ligand": {"Ni(iPr-dad)2*": [{"step": "Ni(iPr-dad)2* → Ni(CH3CH(CH2)NCHCHNCH(CH3)CH3)(iPr-dad)* + H*", "values": "as above"}, {"step": "Ni(iPr-dad)2* → Ni(iPr-dad)* + iPr-dad*", "rev-vdW-DF2": [-2.4, 1.0, 1.7, 3.7, 5.0], "r²SCAN+rVV10": [-2.36, 1.15, 0.1, 2.4, 3.9], "optB88-vdW": [-2.04, 0.97, 2.0, 3.9, 5.2], "RPBE": [-1.59, 1.26, -1.1, 1.3, 3.0], "bonds_at_the_saddle": "Ni–N 2.58 Å", "log10_prefactor": 12.4}, {"step": "Ni(iPr-dad)2* → Ni(iPr-dad)2(g)", "rev-vdW-DF2": [2.17, 2.17, -3.0, 1.0, 3.8], "r²SCAN+rVV10": [2.9, 2.9, -10.8, -5.4, -1.7], "optB88-vdW": [2.31, 2.31, -4.5, -0.2, 2.7], "RPBE": [-0.31, 0.0, 13.0, 13.1, 13.1], "log10_prefactor": 20.1}], "Si2Cl6*": [{"step": "Si2Cl6* → 2 SiCl3*", "values": "as above"}, {"step": "Si2Cl6* → SiCl2SiCl3* + Cl*", "rev-vdW-DF2": [-1.62, 0.27, 9.5, 10.0, 10.3], "r²SCAN+rVV10": [-1.72, 0.32, 8.9, 9.5, 9.9], "optB88-vdW": [-1.48, 0.31, 9.1, 9.6, 10.0], "RPBE": [-1.23, 0.45, 7.6, 8.4, 9.0], "bonds_at_the_saddle": "Cl–Si 2.10 Å", "log10_prefactor": 12.3}, {"step": "Si2Cl6* → Si2Cl6(g)", "rev-vdW-DF2": [1.1, 1.1, 6.4, 8.3, 9.5], "r²SCAN+rVV10": [1.34, 1.34, 3.8, 6.1, 7.7], "optB88-vdW": [1.19, 1.19, 5.5, 7.5, 8.9], "RPBE": [-0.27, 0.0, 13.0, 13.1, 13.1], "log10_prefactor": 17.9}], "H2*": [{"step": "H2* → 2 H*", "values": "as above"}, {"step": "H2* → H2(g)", "values": "as above"}], "iPr-dad*": [{"step": "iPr-dad* → CH3CH(CH2)NCHCHNCH(CH3)CH3* + H*", "rev-vdW-DF2": [0.76, 1.18, 0.9, 2.9, 4.3], "r²SCAN+rVV10": [0.81, 1.36, -1.0, 1.3, 2.9], "optB88-vdW": [0.74, 1.15, 1.2, 3.1, 4.5], "RPBE": [0.62, 1.18, 0.9, 2.9, 4.3], "bonds_at_the_saddle": "C–H 1.66 Å", "log10_prefactor": 13.2}, {"step": "iPr-dad* → iPr-dad(g)", "values": "as above"}]}, "the_precursor_alone": {"about": "One dose and purge of the precursor on the clean face at 400 °C, in rev-vdW-DF2's simulation.", "gases_given_off_less_taken_up_per_nm2": {"H2(g)": 11, "HCN(g)": 5.1, "Ni(iPr-dad)2(g)": -1.7, "CH3CHCH2(g)": 1.4, "CH2CCH2(g)": 1.3, "iPr-dad(g)": 0.88, "C2H2(g)": 0.14}, "left_on_each_nm2": {"C2*": 3.5, "Ni*": 0.1}, "one_of_its_routes": "12/7 Ni2Si(s) + Ni(iPr-dad)2(g) → 1/7 Ni31Si12(s) + 2 iPr-dad(g)", "steps": [{"step": "Ni(iPr-dad)2(g) → Ni(iPr-dad)2*", "values": "as above"}, {"step": "Ni(iPr-dad)2* → Ni(iPr-dad)* + iPr-dad*", "values": "as above"}, {"step": "Ni(iPr-dad)* → Ni* + iPr-dad*", "values": "as above"}, {"step": "iPr-dad* → iPr-dad(g)", "times": "2", "values": "as above"}, {"step": "Ni* → Ni(s)", "values": "as above"}, {"step": "31/7 Ni2Si(s) → 2/7 Ni31Si12(s) + Si*", "times": "0.3871", "reaction_energy_eV": {"rev-vdW-DF2": 0.79, "r²SCAN+rVV10": 0.94, "optB88-vdW": 0.69, "RPBE": 0.68}}, {"step": "Ni(s) + Si* → NiSi(s)", "values": "as above"}, {"step": "31/19 NiSi(s) → 1/19 Ni31Si12(s) + Si*", "times": "0.6129", "reaction_energy_eV": {"rev-vdW-DF2": 0.09, "r²SCAN+rVV10": 0.13, "optB88-vdW": 0.09, "RPBE": -0.04}}]}, "by_thermodynamics": {"about": "Each reactant's most favourable overall reaction by itself or with the film, whatever its rate, among the calculated solids and this network's gases, by rev-vdW-DF2's free energy at 300 °C.", "Ni(iPr-dad)2": {"reaction": "15 Ni2Si(s) + Ni(iPr-dad)2(g) → Ni31Si12(s) + Si3N4(s) + 8 C(s) + 8 CH4(g)", "electronic energy, and free energy at 200, 300 and 400 °C with each gas at 1 bar, in eV": {"rev-vdW-DF2": [-9.31, -14.12, -14.98, -15.81], "r²SCAN+rVV10": [-10.13, -14.93, -15.79, -16.63], "optB88-vdW": [-10.22, -15.02, -15.88, -16.72], "RPBE": [-8.78, -13.59, -14.44, -15.28]}, "agreement": "The functionals agree on the sign at 300 °C, where they differ by up to 1.44 eV, or 9% of its mean size."}, "Si2Cl6": {"reaction": "1/2 Ni2Si(s) + Si2Cl6(g) → NiSi(s) + 3/2 SiCl4(g)", "electronic energy, and free energy at 200, 300 and 400 °C with each gas at 1 bar, in eV": {"rev-vdW-DF2": [-0.29, -0.54, -0.58, -0.63], "r²SCAN+rVV10": [-0.32, -0.58, -0.62, -0.66], "optB88-vdW": [-0.21, -0.47, -0.51, -0.55], "RPBE": [-0.27, -0.53, -0.57, -0.61]}, "agreement": "The functionals agree on the sign at 300 °C, where they differ by up to 0.11 eV, or 19% of its mean size."}, "H2": "none"}, "decomposition_in_the_gas": {"method": "Single points in Gaussian bases in our DFT code, on PBE0-D3(BJ) structures, for the single steps that a search with the learned potential OrbMol-v2 found likeliest. Saddles have transition-state theory's rates, and bonds that break without one a ceiling, from rejoining at every collision. The rates are for 10 Pa of the vapour in 100 Pa of N2, and are forward ones alone, so less is lost where the products rejoin. Surfaces, chains and routes of several steps aren't counted, and can be far faster. Against 5 measured rates of silanes' and aluminium alkyls' eliminations at high pressure, the rates were off by a mean factor of 18.1 in ωB97M-V, 19.8 in PBE0-D3(BJ) and 86.0 in r²SCAN-D4. As free-energy barriers, in ωB97M-V, 8 differences between them of over 0.2 eV (0.68 on average) were 29% off, and 100% had the right sign. So ωB97M-V missed our pass mark (tenfold, with differences under 50% off and 85% right in sign). No transition metal's rate was checked, nor the slowing at low pressure. These rates aren't in the simulation.", "Ni(iPr-dad)2": {"fastest_at_400_°C": "Ni(iPr-dad)2 → Ni(iPr-dad) + iPr-dad", "doubts": ["Some of these results are doubtful; see the notes after them."], "log10 of a ceiling on the calculated channels' forward rate per second at 200, 300 and 400 °C": {"ωB97M-V": [-4.8, -0.2, 3.0], "PBE0-D3(BJ)": [-4.6, -0.4, 2.6], "r²SCAN-D4": [-3.1, 0.8, 3.5], "ωB97M(2)": [-3.0, 1.3, 4.3]}, "notes_on_the_results": {"doubts": ["The fastest channel, Ni(iPr-dad)2 → Ni(iPr-dad) + iPr-dad, needs a change of spin, so its real rate may be lower by many powers of ten."]}}, "Si2Cl6": {"fastest_at_400_°C": "Si2Cl6 → SiCl4 + SiCl2", "log10 of the calculated channels' forward rate per second at 200, 300 and 400 °C": {"ωB97M-V": [-7.2, -3.5, -1.0], "PBE0-D3(BJ)": [-7.7, -3.9, -1.3], "r²SCAN-D4": [-7.7, -4.0, -1.3], "ωB97M(2)": [-8.3, -4.4, -1.7], "CCSD(T)": [-8.8, -4.8, -2.1]}}, "H2": {"fastest_at_400_°C": "H2 → 2 H", "log10 of a ceiling on the calculated channels' forward rate per second at 200, 300 and 400 °C": {"ωB97M-V": [-39.8, -31.6, -25.8], "PBE0-D3(BJ)": [-38.0, -30.1, -24.5], "r²SCAN-D4": [-39.4, -31.3, -25.6], "ωB97M(2)": [-39.8, -31.6, -25.8], "CCSD(T)": [-40.2, -31.9, -26.1]}}}}, "simulated_growth": {"about": "Simulated every 25 °C. Growth is the metal's atoms a nm² in the last cycle, and counts from 0.15. It's unlimited, as in chemical vapour deposition, if it's over 30 or if a dose of the precursor by itself still deposits over a quarter as much after 200 to 1,900 s of it, on the shared steps, which lack any traps or routes that this cycle's add. That deposit may then still be changing, by tenfold or more. What one reactant deposits otherwise is named at about that share, and etching is a net loss of the metal. Such rates assume an endless supply of gas. Self-limited growth needn't be saturated, since the cycle may clear the residues that stop a reactant by itself. A window is where growth is self-limited, the metal's share of the deposit is within 9 at.% of the film's, the precursor doesn't go on depositing with its residues, and no foreign solid is named. One is named only if it's favoured at the end of every dose (in unlimited growth, of the precursor's), among the elements and the incomplete set of compounds, nearly all binary, that were calculated. The face also has to hold over one atom a nm² of each of its foreign elements, even if only in whole ligands, so a solid may be favoured within a window too. Of several, the one that gains most for each of its atoms is named, though another may be more stable. Where the cycles swing, and no solid passes that test in all of them, one that passes it in over half of them is named. Wherever growth passed those tests as self-limited, up to five cycles were also run with the precursor's dose 100 times as long, and likewise with that of any co-reactant with Al or Zn. The precursor's part of a deposit is its metal, and that co-reactant's is all the rest. Unless that part was then under 4.5 atoms a nm², or under 7.5 times the usual growth, whole runs followed with the dose 10 and 100 times as long, and one that swings gives its mean. A rise from one length to the next is steep if each usual dose's length adds over 0.15 atoms a nm², and over a quarter of the usual growth. Growth doesn't count as self-limited where that part passes 45 atoms a nm² (80 for the precursor on a metal, with a co-reactant of Si or B, or with one of Al or Zn where the precursor alone deposits under 0.15) with or after a steep rise, even if it then levels off. Where the hundredfold dose gave under 45, but over 13.5 and over 22.5 times the usual growth, a dose 1,000 times as long was run too, which counts only if its own rise is steep. All those runs start from the clean face, which a longer dose can poison sooner, so a rise can be missed. The amounts are given up to 400 °C, and not for the further runs. All four functionals put every checked deposition from a halide, a carbonyl or RuO4 too far uphill, by about half of its enthalpy's mean size, so a lack of growth, or etching, may be false even where they agree.", "doubt": "Any metal from the precursor by itself grows at this compound face's rates, though it would soon cover the face, so such growth may be false. At 250 to 275 °C in optB88-vdW the deposit rises in step with the precursor's dose, though the precursor alone deposits almost nothing. That run has only the shared steps, and may crowd the precursor's own O, N or Si differently, so either result may be false. The precursor's carbon has no sink in the model's main runs, so any that stays shuts the face, and limits the growth by assumption. A lack of deposition by the precursor alone, or a window's upper end, is therefore no sign that it's stable. In the other limit, if its carbon can also become graphite with no barrier, which may be too easy, the precursor alone first goes on depositing at 225 °C in rev-vdW-DF2. Only bare C atoms and chains become graphite, so any other fragments can jam the face, and delay that by over 100 K. Growth counts as self-limited at 325 to 650 °C in r²SCAN+rVV10, though it's unlimited at a lower temperature. Only thresholds tell the two apart, so it may still rise in step with the dose.", "rev-vdW-DF2": {"outcomes": {"50 to 75 °C": "no growth of Ni2Si", "100 to 150 °C": "no growth of Ni2Si, with solid Si3N4 favoured", "175 to 200 °C": "self-limited growth, off the film's composition, with solid Si3N4 favoured", "225 °C": "self-limited growth, off the film's composition", "250 °C": "self-limited growth, off the film's composition; the precursor by itself deposits more if its residues can form Ni3C (which is unstable to its elements at 300 °C, and so stands for an impure film)", "275 to 600 °C": "self-limited growth", "625 to 650 °C": "etching"}, "°C": [100, 150, 200, 250, 300, 350, 400], "Ni in a cycle": [0.012, 0.028, 0.92, 1.7, 4.8, 2.9, 1.7], "Si in a cycle": [0.0072, 0.028, 0.88, 1.4, 2.4, 1.4, 0.87], "Ni from the precursor alone, with no sink for its carbon": [0, 0.0087, 0.014, 0.0081, 0, 0, 0], "the same if its residues can form solids": [0, 0.0087, 0.015, 0.81, 0, 0, 0], "Ni from the precursor alone, if its residues can form solids, and its carbon graphite, with no barrier": [0, 0.0087, 0.014, 1.5, 6.4, 20, 46], "atoms a nm² in a cycle with longer doses of Ni(iPr-dad)2": {"250 °C": {"times as long": [1, 10, 100], "Ni": [1.7, 6.0, 38], "Si": [1.4, 2.3, 1.3]}, "275 °C": {"times as long": [1, 10, 100], "Ni": [2.9, 17, 40], "Si": [1.6, 1.7, 1.7]}}, "C left in broken ligands by its first dose": [6.0, 10, 10, 5.5, 4.2, 8.7, 7.0], "at_150_°C_where_the_cycles_give_no_growth": {"left_on_each_nm2": {"SiCl*": 5.0, "Si*": 2.7, "CH2C(CH2)NC*": 1.7, "CH3CH(CH2)NCHCNCCH2*": 0.4}, "most_limiting_step": "CH2C(CH2)NC* → CH2CCH2* + CN*, in the dose and purge of H2. Its barrier on the bare face is 1.39 eV. Made ten times faster both ways, it raises the growth a few cycles later from 0.028 to 0.089, the most of 36 tried that pile up no residue. Over the last 20 of 200 more cycles the mean growth is 0.076 with that haste, and 0.028 without."}}, "r²SCAN+rVV10": {"outcomes": {"50 to 125 °C": "no growth of Ni2Si, with solid Si3N4 favoured", "150 to 175 °C": "no growth of Ni2Si, with solid Si3N4 favoured; a dose converts or removes nearly all of the main solid within reach, so the amounts may depend on that assumed depth", "200 to 250 °C": "self-limited growth, with solid Si3N4 favoured", "275 °C": "unlimited growth, with solid C favoured", "300 °C": "unlimited growth, with solid C favoured; the precursor by itself deposits more if its residues can form Ni3C (which is unstable to its elements at 300 °C, and so stands for an impure film)", "325 to 650 °C": "self-limited growth"}, "°C": [100, 150, 200, 250, 300, 350, 400], "Ni in a cycle": [0, 0, 0.22, 2.5, 3.1, 7.1, 6.5], "Si in a cycle": [0, 0.0083, 0.12, 1.3, 1.6, 2.5, 2.5], "Ni from the precursor alone, with no sink for its carbon": [0, 0, 0, 0.13, 2.1, 0, 0], "the same if its residues can form solids": [0, 0, 0, 0.13, 2.6, 0, 0], "Ni from the precursor alone, if its residues can form solids, and its carbon graphite, with no barrier": [0, 0, 0, 0.16, 3.5, 20, 230], "still_changing_in_the_last_cycle": "125 °C", "C left in broken ligands by its first dose": [5.9, 11, 13, 12, 7.6, 11, 15], "at_175_°C_where_the_cycles_give_no_growth": {"left_on_each_nm2": {"CH2C(CH2)NC*": 3.0, "SiCl2*": 2.1, "SiCl*": 1.6, "Si*": 1.6}, "most_limiting_step": "CH2C(CH2)NC* → CH2CCH2* + CN*, in the dose and purge of H2. Its barrier on the bare face is 1.46 eV. Made ten times faster both ways, it raises the growth a few cycles later from 0.019 to 0.1, the most of 40 tried that pile up no residue. Over the last 20 of 200 more cycles the mean growth is 0.11 with that haste, and 0.019 without."}}, "optB88-vdW": {"outcomes": {"50 °C": "no growth of Ni2Si", "75 to 125 °C": "no growth of Ni2Si, with solid Si3N4 favoured", "150 to 200 °C": "self-limited growth, with solid Si3N4 favoured", "225 °C": "self-limited growth", "250 °C": "growth; the deposit rises steeply with a longer dose of Ni(iPr-dad)2, to several layers", "275 °C": "growth, off the film's composition; the deposit rises steeply with a longer dose of Ni(iPr-dad)2, to several layers", "300 to 400 °C": "unlimited growth, off the film's composition, with solid C favoured", "425 to 525 °C": "unlimited growth, off the film's composition, with solid C favoured; the precursor by itself deposits more if its residues can form Ni3C (which is unstable to its elements at 300 °C, and so stands for an impure film)", "550 °C": "unlimited growth, off the film's composition, with solid C favoured", "575 °C": "unlimited growth, with solid C favoured", "600 °C": "unlimited growth, with solid C favoured; the precursor by itself deposits more if its residues can form Ni3C (which is unstable to its elements at 300 °C, and so stands for an impure film)", "625 °C": "unlimited growth, off the film's composition, with solid C favoured; the precursor by itself deposits more if its residues can form Ni3C (which is unstable to its elements at 300 °C, and so stands for an impure film)", "650 °C": "etching; the precursor by itself deposits more if its residues can form Ni3C (which is unstable to its elements at 300 °C, and so stands for an impure film)"}, "°C": [100, 150, 200, 250, 300, 350, 400], "Ni in a cycle": [0, 0.3, 1.9, 4.0, 42, 160, 250], "Si in a cycle": [0, 0.16, 1.0, 2.0, 2.2, 2.4, 2.4], "Ni from the precursor alone, with no sink for its carbon": [0.0063, 0, 0.29, 0, 0, 160, 250], "Ni from the precursor alone, if its residues can form solids, and its carbon graphite, with no barrier": [0.0063, 0, 0.21, 0, 0, 180, 350], "atoms a nm² in a cycle with longer doses of Ni(iPr-dad)2": {"225 °C": {"times as long": [1, 10, 100], "Ni": [2.1, 4.7, 30], "Si": [1.4, 2.4, 1.1]}, "250 °C": {"times as long": [1, 10, 100], "Ni": [4.0, 26, 210], "Si": [2.0, 1.6, 1.6]}, "275 °C": {"times as long": [1, 10, 100], "Ni": [14, 110, 980], "Si": [1.9, 1.9, 1.9]}}, "C left in broken ligands by its first dose": [5.6, 11, 11, 8.3, 3.6, 2.5, 2.7], "at_125_°C_where_the_cycles_give_no_growth": {"left_on_each_nm2": {"SiCl*": 6.8, "CH2C(CH2)NC*": 1.8, "CH2C(CH2)NCCHN*": 0.54, "Si*": 0.51}, "most_limiting_step": "HCN* → HCN(g), in the dose and purge of H2. Its barrier on the bare face is 1.23 eV. Made ten times faster both ways, it raises the growth a few cycles later from 0.035 to 0.076, the most of 26 tried that pile up no residue. Over the last 20 of 200 more cycles the mean growth is 0.068 with that haste, and 0.036 without."}}, "RPBE": {"outcomes": {"50 to 650 °C": "no growth of Ni2Si"}, "°C": [100, 150, 200, 250, 300, 350, 400], "Ni in a cycle": [0, 0, 0, 0, 0, 0, 0], "Si in a cycle": [0, 0, 0, 0, 0, 0, 0], "Ni from the precursor alone, with no sink for its carbon": [0, 0, 0, 0, 0, 0, 0], "Ni from the precursor alone, if its residues can form solids, and its carbon graphite, with no barrier": [0, 0, 0, 0, 0, 0, 0], "C left in broken ligands by its first dose": [0, 0, 0, 0, 0, 0, 0], "at_400_°C_where_the_cycles_give_no_growth": {"left_on_each_nm2": {"Si*": 0.21, "Ni*": 0.13}, "most_limiting_step": "Si2Cl6* → SiCl2SiCl3* + Cl*, in the dose and purge of Si2Cl6. Its barrier on the bare face is 0.45 eV. Made ten times faster both ways, it raises the growth a few cycles later from 6.7e-05 to 0.00043, the most of 6 tried that pile up no residue. Over the last 20 of 200 more cycles the mean growth is 0.00014 with that haste, and 5.4e-05 without."}}, "rev-vdW-DF2, if every adsorbate crowds every other": {"50 to 75 °C": "no growth of Ni2Si", "100 to 175 °C": "no growth of Ni2Si, with solid Si3N4 favoured", "200 °C": "self-limited growth, with solid Si3N4 favoured", "225 °C": "self-limited growth", "250 °C": "unlimited growth, with solid C favoured", "275 to 325 °C": "unlimited growth, off the film's composition, with solid C favoured", "350 °C": "self-limited growth, off the film's composition; the precursor by itself deposits more if its residues can form Ni3C (which is unstable to its elements at 300 °C, and so stands for an impure film)", "375 °C": "self-limited growth, off the film's composition", "400 to 475 °C": "unlimited growth, with solid C favoured", "500 to 575 °C": "self-limited growth", "600 °C": "self-limited growth; the precursor by itself deposits more if its residues can form Ni3C (which is unstable to its elements at 300 °C, and so stands for an impure film)", "625 to 650 °C": "etching"}, "rev-vdW-DF2, if a metal atom can join or leave the film with one halogen, as at a kink": {"50 to 75 °C": "no growth of Ni2Si", "100 to 150 °C": "no growth of Ni2Si, with solid Si3N4 favoured", "175 to 200 °C": "self-limited growth, off the film's composition, with solid Si3N4 favoured", "225 °C": "self-limited growth, off the film's composition", "250 °C": "self-limited growth, off the film's composition; the precursor by itself deposits more if its residues can form Ni3C (which is unstable to its elements at 300 °C, and so stands for an impure film)", "275 to 600 °C": "self-limited growth", "625 to 650 °C": "etching"}}, "one_simulated_cycle": {"about": "Cycle 28 of rev-vdW-DF2's simulation at 350 °C, on each nm². Only the largest amounts are given.", "doses": [{"dose": "Ni(iPr-dad)2", "gases_given_off_less_taken_up": {"H2(g)": 16, "HCN(g)": 8.6, "Ni(iPr-dad)2(g)": -2.9, "CH3CHCH2(g)": 2.8, "CH2CCH2(g)": 2.7, "iPr-dad(g)": 1.5, "C2H2(g)": 0.17}, "left_after_its_purge": {"Si*": 5.1, "C2*": 4.3}, "change_in_solids": {"Ni2Si(s)": 1.4}}, {"dose": "Si2Cl6", "gases_given_off_less_taken_up": {"Si2Cl6(g)": -2.1, "SiCl2(g)": 1.7, "SiCl4(g)": 1.2}, "left_after_its_purge": {"C2*": 4.4, "SiCl*": 3.5, "Si*": 2.8, "Cl*": 0.85, "SiCl2*": 0.21}, "change_in_solids": {"Ni2Si(s)": -0.062, "Ni3Si2(s)": 0.044, "NiSi(s)": 0.027}}, {"dose": "H2", "gases_given_off_less_taken_up": {"H2(g)": -11, "HCl(g)": 4.8, "C2H4(g)": 4.2, "C2H2(g)": 0.17, "SiHCl3(g)": 0.0097}, "left_after_its_purge": {"Si*": 6.6}, "change_in_solids": {"Ni2Si(s)": 0.035, "Ni3Si2(s)": -0.023}}]}, "simulated_window_up_to_400_°C": {"rev-vdW-DF2": "275 to 400 °C", "r²SCAN+rVV10": "325 to 400 °C", "optB88-vdW": "225 °C", "RPBE": "none", "agreement": "The functionals disagree on whether there is one.", "rev-vdW-DF2, if every adsorbate crowds every other": "225 °C", "rev-vdW-DF2, if the steps whose tops weren't found have no barrier": "275 to 400 °C", "rev-vdW-DF2, if a metal atom can join or leave the film with one halogen, as at a kink": "275 to 400 °C", "what the precursor's own deposition leaves of each window if its carbon can also become graphite with no barrier": {"rev-vdW-DF2": "none", "r²SCAN+rVV10": "none", "optB88-vdW": "225 °C"}, "caveat": "Within rev-vdW-DF2's window, a long dose of the precursor by itself favours solid C. It might go on decomposing on that solid, which the model can't show, so a real window may end far lower.", "solids_within_a_cycle": "At 350 °C rev-vdW-DF2 favours solid C after Ni(iPr-dad)2, by 1.23 eV an atom; and C after Si2Cl6, by 1.05 eV an atom. The model keeps such atoms on top, for another dose to remove, so a real film may be less pure, or that solid.", "self-limited growth, without the window's other conditions": {"rev-vdW-DF2": "175 to 400 °C", "r²SCAN+rVV10": "200 to 250 and 325 to 400 °C", "optB88-vdW": "150 to 225 °C", "RPBE": "none"}}}